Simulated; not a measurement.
{"formula": "La2CoFeO6", "space_group": "R-3", "property": "surface energy and band edges", "of": {"face": "(1 0 -1 1)", "terminations": ["half a plane of LaO, with O at 0.27 Å and Co at 1.11 Å beneath it as cut", "half a plane of LaO, with O at 0.26 Å and Fe at 1.14 Å beneath it as cut"]}, "method": {"name": "r²SCAN+U (U = 2.3 eV on Co and 2.5 eV on Fe) on a slab", "program": "dft", "known_error": "Magnets with a gap are untested, and on ten faces of other crystals ionisation energies were on average 0.8 eV too low in r²SCAN and 0.4 eV off in HSE06, and up to 1.7 and 1.1 too low. No slab in those tests had a U."}, "notes": ["The slab was started in the crystal's magnetic order, and no other was tried at the face.", "The band edges are the crystal's own, and leave out the face's states in the gap, which either side may hold.", "The moments are sizes, for each element's outermost atoms, however deep those lie. Each is within a sphere whose radius is about 0.4 of its atom's shortest bond, so a change in that bond at the face changes the value by that alone.", "The cut leaves half of one plane on each side, and a face that ends in a whole plane can have very different values.", "The cut breaks 19.4 La–O (2.43 to 2.75 Å), 5.8 Co–O (1.93 Å) and 5.8 Fe–O (1.99 Å) bonds per nm², for the two new faces together.", "The slab's two sides differ, so its energy and stress are their means, and any pair of numbers is in the order of the terminations.", "With a U, the d or f electrons at a face may have several states, and no other was sought.", "The slab is bare and stoichiometric. A learned potential (PET-OMat) chose its cut and starting positions, from which r²SCAN+U relaxed it, with its middle held. A reconstruction may have been missed.", "The remaining notes are on the crystal's structure and ground state.", "In our tests on oxides, the gap in r²SCAN with a U missed measured ones by 0.5 eV on average, and was about as often too wide as too narrow.", "r²SCAN+U can choose the wrong magnetic order, or give one to a crystal that really has none."], "caution": "Some of these results are doubtful; see the notes after them.", "values": {"mean_surface_energy_J_per_m2": 1.57, "ionisation_energy_eV": [5.2, 5.08], "electron_affinity_eV": [3.13, 3.02], "filled_surface_states_above_valence_top_eV": 0.24, "empty_surface_states_below_conduction_bottom_eV": 0.2, "mean_tensile_surface_stress_averaged_over_directions_N_per_m": 0.0, "outer_atoms_move_out_from_slab_middle_A": [{"La": -0.04, "O": -0.25}, {"La": -0.05, "O": -0.27}], "moment_within_spheres_of_topmost_atoms_μB": [{"Fe": 3.91}, {"Fe": 3.67}], "their_moment_within_spheres_in_the_crystal_μB": [{"Fe": 3.91}, {"Fe": 3.91}]}, "structure": {"cell": {"a": 5.506, "c": 13.234}, "sites": [["La", "6c", 0, 0, 0.2491], ["Co", "3a", 0, 0, 0], ["Fe", "3b", 0, 0, 0.5], ["O", "18f", 0.0061, 0.4447, 0.7491]], "relaxed_in": "r²SCAN+U (U = 2.3 eV on Co and 2.5 eV on Fe)", "starting_structure": "a calculated one from the Open Quantum Materials Database", "slab": {"atoms": 100, "thickness_A": 22.4, "surface_cell": {"a": 5.51, "b": 9.38, "gamma": 90.0}}}, "ground_state": {"method": "r²SCAN+U", "program": "dft", "energy_above_hull_meV_per_atom": 0, "magnetic_order": "ferromagnetic"}, "notes_on_the_results": {"notes": ["Relaxing moves O atoms by up to 1.1 Å, so the values are of a face that has rearranged, and may no longer end as it was cut.", "A calculation of the band edges in HSE06 failed, since the slab's spins changed in one of its runs.", "Another cut of this face gives 1.7 J/m²."]}, "run_times": {"this_property": ["The learned potential PET-OMat, first guess at the structure, which DFT may not use (10 atoms): 10 s on 4 vCPUs (Intel Xeon).", "The learned potential PET-OMat, screening and relaxations of candidate slabs, 3 runs (at most 96 atoms): from 1.7 min (1 face) to 3.5 min (13 faces) on 16 vCPUs (AMD EPYC), summing to 7.0 min.", "r²SCAN+U relaxation in a fixed cell, 8 runs (spin-polarised, cell with vacuum): from 64 s (40 atoms, 9 k-points, 7 steps) to 11 min (100 atoms, 15 k-points, 9 steps) on 16 vCPUs (AMD EPYC), summing to 28 min.", "r²SCAN+U single point, 18 runs (spin-polarised): from 18 s (40 atoms, 6 k-points, cell with vacuum) to 10 min (50 atoms, 100 k-points, cell with vacuum) on 16 vCPUs, summing to 48 min.", "r²SCAN+U single point, 3 runs (10 atoms, spin-polarised): from 39 s (96 k-points) to 42 s (108 k-points) on 4 vCPUs (Intel Xeon), summing to 2.0 min.", "r²SCAN+U single point with band energies, 4 runs (spin-polarised, cell with vacuum): from 2.3 min (60 atoms, 12 k-points, bands at 29 k-points) to 9.7 min (100 atoms, 12 k-points, bands at 22 k-points) on 16 vCPUs, summing to 24 min.", "r²SCAN+U single point with band energies (10 atoms, 4×4×4 k-mesh, bands at 1 k-point, spin-polarised): 34 s on 4 vCPUs (Intel Xeon).", "HSE06 single point with band energies (10 atoms, 4×4×4 k-mesh, bands at 3 k-points, spin-polarised): 39 s on 16 vCPUs (AMD EPYC).", "HSE06 single point, 4 runs (6 k-points, spin-polarised, cell with vacuum): from 4.0 min (40 atoms) to 10 min (60 atoms) on 16 vCPUs (AMD EPYC), summing to 27 min.", "Together these used 36 vCPU-hours.", "These runs were for 5 cuts of its faces together."]}}